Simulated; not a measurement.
{"reaction": "Al(OtBu)3 + H2S → Al(OtBu)2(SH) + tBuOH", "what": "Exchange of OtBu in tris(tert-butoxo)aluminium with H2S, in the gas", "ligands": {"OtBu": "tert-butoxo", "SH": "sulfanyl"}, "about": "Each species is calculated as one uncharged molecule in vacuum, in its lowest form found, whatever its form in a real solid, liquid or vapour. Molecules are chosen to fill series, and some have never been made.", "series": ["Exchange of OtBu in M(OtBu)3 with H2S, in the gas", "Exchange of X in AlX3 with H2S, in the gas", "Exchange of OtBu in Al(OtBu)3 with a co-reactant, in the gas"], "method": {"program": "The DFT code, in Gaussian basis sets, with all electrons and scalar relativity (X2C).", "structures": "Shapes, conformers and spins were searched with the learned potential OrbMol-v2. The lowest few of each spin were then relaxed in PBE0-D3(BJ), which also gave the harmonic vibrations. That used x2c-TZVPPall on C and H, and the energies' basis on other atoms.", "energies": "Single points on those structures, each with a search for lower electronic states, in x2c-TZVPPall (quadruple zeta from K on) with added diffuse functions, and with no counterpoise correction. Open shells are unrestricted, and so is a singlet where that lowers it. Each species has the spin that is lowest in ωB97M-V, which is the main method. ωB97M(2) is a double hybrid.", "CCSD(T)": "On restricted Hartree–Fock orbitals, in x2c-TZVPPall, plus MP2's change on going to x2c-QZVPPall with added diffuse functions. Hf to Hg instead have cc-pwCVTZ-PP and cc-pwCVQZ-PP, with core potentials. The valence is correlated, with any shells just under it, and the rest is frozen. It isn't extrapolated to a complete basis.", "thermal_terms": "An ideal gas at 1 bar, of rigid rotors with PBE0-D3(BJ)'s unscaled harmonic vibrations. The entropy of modes under about 100 cm⁻¹ is damped by Grimme's formula. Only one conformer counts, so entropies and free energies of floppy molecules are rough. All the methods share these terms, and the spin–orbit shift.", "charges_and_bond_orders": "Intrinsic charges and spin populations come from the DFT code's own form of intrinsic atomic orbitals, and bond orders are Wiberg–Mayer indices in similar orbitals.", "spin_orbit_coupling": "Only degenerate radicals' first-order lowering is counted, from their PBE0 orbitals, or for a free atom from the DFT code's built-in PBE atom."}, "check_against_measurements": "This reaction counts as unchecked, as the check had too few cases like it. On 30 measured exchange enthalpies (nearly all the mean, per ligand, of replacing all of a centre's halides, methyls or hydrides with HF or water), ωB97M-V is off by a mean of 5 kJ/mol (11%), and passes the marks that were set beforehand.", "check_of_the_search": "Of 139 random reactions that were searched again, with 2.5 times the effort and other random starts, 0 of 263 species and 2 of 32 saddles came out over 4 kJ/mol lower. The largest fall in a barrier was 41 kJ/mol (13%). The reaction enthalpies moved by a mean of 0.1 kJ/mol (0.04%). That leaves out 1 whose repeat hadn't ended.", "products_less_reactants": {"enthalpy_at_298_K_kJ_per_mol": {"ωB97M-V": 30.1, "PBE0-D3(BJ)": 20.2, "r²SCAN-D4": 27.4, "ωB97M(2)": 28.2, "CCSD(T)": 30.4}, "agreement": "The 5 values agree on its sign. They span 10 kJ/mol, or 34% of ωB97M-V's.", "its_parts_kJ_per_mol": {"ωB97M-V electronic energy": 22.8, "spin–orbit shift": 0.0, "PBE0-D3(BJ) zero-point energy": 10.0, "heating to 298 K": -2.7}, "PBE0-D3(BJ)_entropy_at_298_K_J_per_mol_K": 42, "ωB97M-V_Gibbs_energy_at_1_bar_kJ_per_mol": {"298 K": 18, "500 K": 7, "700 K": -5}, "D3(BJ)_dispersion's_part_of_PBE0's_value_kJ_per_mol": 5.9}, "barrier": {"path": "One step, in the reactant's spin, in which one molecule of the co-reactant binds to the centre, and passes a hydrogen to the leaving ligand's donor atom. No other mechanism was searched, and one may be faster. Any complex of the two reactants isn't calculated here. Where a Lewis acid meets a base such as NH3 or H2O, the barrier from their complex can be higher by 100 kJ/mol or more.", "search": "It's the lowest found in 48 tries with the learned potential OrbMol-v2, refined in PBE0-D3(BJ). Only the potential's own saddle, which lies close by, was followed downhill to both sides.", "check_against_measurements": "This kind of step is unchecked, as the check had no such case. A check on 9 measured activation energies (of β-hydride elimination from alkyls of B, Al and Ga, and of the decay of SiH4, Si2H6 and GeH4) missed its marks, as only 5 gave a saddle in PBE0. With ωB97M-V added for such saddles, 9 of the same cases give one, and ωB97M-V is off by a mean of 10 kJ/mol (6.3%), and most on Si2H6, whose saddle lies under its products. Its changes between like molecules are 83% off, and too few are clear for a verdict.", "notes": ["The saddle lies below the separate reactants, which first bind to each other.", "In enthalpy the saddle lies below the separate products, so parting those takes more than this barrier."], "from_the_separate_reactants_to_the_saddle_without_tunnelling": {"enthalpy_at_298_K_kJ_per_mol": {"ωB97M-V": -23.4, "PBE0-D3(BJ)": -39.9, "r²SCAN-D4": -40.6, "ωB97M(2)": -21.1, "CCSD(T)": -21.0}, "agreement": "The 5 values agree on its sign. They span 20 kJ/mol, or 83% of ωB97M-V's.", "its_parts_kJ_per_mol": {"ωB97M-V electronic energy": -20.6, "spin–orbit shift": 0.0, "PBE0-D3(BJ) zero-point energy": 1.4, "heating to 298 K": -4.2}, "PBE0-D3(BJ)_entropy_at_298_K_J_per_mol_K": -154, "ωB97M-V_Gibbs_energy_at_1_bar_kJ_per_mol": {"298 K": 23, "500 K": 54, "700 K": 85}, "D3(BJ)_dispersion's_part_of_PBE0's_value_kJ_per_mol": -21.0}, "saddle_in_PBE0-D3(BJ)": {"imaginary_wavenumber_cm⁻¹": 664, "breaking": [{"bond": "S–H", "length_Å": 1.509, "order": 0.64}, {"bond": "Al–O", "length_Å": 1.78, "order": 0.56}], "forming": [{"bond": "O–H", "length_Å": 1.415, "order": 0.26}, {"bond": "Al–S", "length_Å": 2.45, "order": 0.47}], "moving_hydrogen's_intrinsic_charge_e": 0.23, "centre's_intrinsic_charge_e": 1.26, "atoms_Å": "Al 0.000 0.000 0.000; C -0.618 -2.465 -2.305; C 0.751 -2.148 -1.716; C 1.535 -3.431 -1.480; C 1.522 -1.221 -2.649; O 0.583 -1.527 -0.459; H -1.186 -1.543 -2.450; H -0.528 -2.971 -3.268; H -1.176 -3.114 -1.626; H 0.993 -4.078 -0.789; H 2.508 -3.201 -1.042; H 1.694 -3.975 -2.414; H 2.492 -0.972 -2.214; H 1.692 -1.689 -3.621; H 0.962 -0.296 -2.809; C 0.114 -1.876 3.018; C -0.992 -0.916 2.607; C -2.096 -1.658 1.870; C -1.548 -0.174 3.809; O -0.442 0.065 1.723; H 0.535 -2.362 2.136; H 0.911 -1.339 3.537; H -0.270 -2.644 3.692; H -2.558 -2.403 2.520; H -2.871 -0.963 1.540; H -1.690 -2.174 0.997; H -1.981 -0.872 4.528; H -0.757 0.387 4.309; H -2.323 0.528 3.497; C -3.059 1.685 -0.419; C -1.737 2.032 -1.092; C -1.048 3.161 -0.334; C -1.971 2.439 -2.539; O -0.915 0.889 -1.110; H -3.532 0.847 -0.935; H -3.746 2.534 -0.434; H -2.888 1.400 0.621; H -0.079 3.383 -0.786; H -0.891 2.880 0.711; H -1.650 4.071 -0.348; H -2.442 1.619 -3.085; H -2.616 3.317 -2.605; H -1.020 2.668 -3.022; S 1.876 1.290 0.905; H 0.803 0.733 1.808; H 2.617 0.175 1.013"}}, "rates": {"method": "Transition-state theory for this one path, with no tunnelling or recrossing, for a free precursor molecule in 100 Pa of the co-reactant. It's capped where the step or its reverse would outrun the collisions of hard spheres 5 Å across. Where the two bind by over about 90 kJ/mol, most of the precursor can be held as their complex, and reacts more slowly than this. It's the forward rate alone, in the high-pressure limit, so a small molecule at a reactor's pressure can be far slower, and a surface far faster. The rates aren't checked against measurements, and an error of 10 kJ/mol changes one 8-fold at 300 °C. The methods share their entropies, whose error can be tenfold too, and isn't in the spread.", "200 °C": {"log10_of_the_rate_per_s": {"ωB97M-V": 4.5, "PBE0-D3(BJ)": 6.3, "r²SCAN-D4": 6.1, "ωB97M(2)": 4.2, "CCSD(T)": 4.2}, "spread_across_methods_in_powers_of_ten": 2.1, "in_ωB97M-V": {"set_by": "the saddle", "ΔH_kJ_per_mol": -23, "log10_of_the_prefactor_of_exp(−ΔH/RT)_per_s": 2.0}}, "300 °C": {"log10_of_the_rate_per_s": {"ωB97M-V": 4.1, "PBE0-D3(BJ)": 5.6, "r²SCAN-D4": 5.7, "ωB97M(2)": 3.9, "CCSD(T)": 3.9}, "spread_across_methods_in_powers_of_ten": 1.8, "in_ωB97M-V": {"set_by": "the saddle", "ΔH_kJ_per_mol": -22, "log10_of_the_prefactor_of_exp(−ΔH/RT)_per_s": 2.1}}, "400 °C": {"log10_of_the_rate_per_s": {"ωB97M-V": 3.9, "PBE0-D3(BJ)": 5.1, "r²SCAN-D4": 5.2, "ωB97M(2)": 3.7, "CCSD(T)": 3.7}, "spread_across_methods_in_powers_of_ten": 1.5, "in_ωB97M-V": {"set_by": "the saddle", "ΔH_kJ_per_mol": -21, "log10_of_the_prefactor_of_exp(−ΔH/RT)_per_s": 2.2}}}, "species": [{"species": "Al(OtBu)3", "name": "tris(tert-butoxo)aluminium", "formula": "C12H27AlO3", "spin": "singlet", "starts_relaxed": {"by the learned potential": 48, "by DFT, until clearly higher": 2}, "in_PBE0-D3(BJ)": {"bonds_to_the_centre": [{"ligand": "OtBu", "count": 3, "distances_Å": {"Al–O": 1.683}, "bond_order": 0.8, "relaxed_force_constant_N_per_m": 408, "ligand's_intrinsic_charge_e": -0.47}], "angles_degrees": {"O–Al–O": [120]}, "centre's_charge_e": {"intrinsic": 1.41, "Bader": 2.52}, "dipole_moment_D": 0.0, "highest_filled_level_eV": -7.75, "orbital_gap_eV": 7.31, "zero_point_energy_kJ_per_mol": 994.2, "entropy_at_298_K_J_per_mol_K": 619, "strongest_harmonic_infrared_bands_[cm⁻¹,km/mol]": [[1093, 725], [1230, 557], [1389, 134], [3124, 130], [3133, 275]], "atoms_Å": "Al 0.000 0.000 0.000; C 0.103 -1.976 -2.724; C 1.263 -1.874 -1.743; C 1.874 -3.244 -1.495; C 2.317 -0.908 -2.268; O 0.781 -1.406 -0.495; H -0.341 -0.992 -2.888; H 0.436 -2.366 -3.688; H -0.663 -2.646 -2.330; H 1.120 -3.924 -1.093; H 2.686 -3.168 -0.771; H 2.269 -3.671 -2.418; H 3.132 -0.815 -1.549; H 2.733 -1.257 -3.215; H 1.877 0.079 -2.431; C 1.200 -0.850 3.029; C -0.281 -0.599 2.776; C -1.014 -1.919 2.575; C -0.893 0.180 3.930; O -0.428 0.200 1.615; H 1.639 -1.397 2.191; H 1.727 0.100 3.143; H 1.351 -1.437 3.937; H -0.947 -2.546 3.465; H -2.069 -1.733 2.364; H -0.579 -2.468 1.736; H -0.816 -0.377 4.865; H -0.381 1.136 4.051; H -1.947 0.380 3.729; C -2.407 2.293 -0.533; C -0.980 2.473 -1.033; C -0.193 3.360 -0.078; C -0.976 3.064 -2.434; O -0.351 1.206 -1.120; H -2.959 1.633 -1.205; H -2.931 3.249 -0.485; H -2.404 1.854 0.468; H 0.838 3.463 -0.424; H -0.185 2.924 0.924; H -0.633 4.357 -0.013; H -1.519 2.410 -3.119; H -1.449 4.049 -2.446; H 0.048 3.166 -2.796"}}, {"species": "H2S", "name": "hydrogen sulfide", "formula": "H2S", "smiles": "S", "spin": "singlet"}, {"species": "Al(OtBu)2(SH)", "name": "bis(tert-butoxo)(sulfanyl)aluminium", "formula": "C8H19AlO2S", "spin": "singlet", "starts_relaxed": {"by the learned potential": 40, "by DFT, until clearly higher": 2}, "in_PBE0-D3(BJ)": {"bonds_to_the_centre": [{"ligand": "OtBu", "count": 2, "distances_Å": {"Al–O": 1.678}, "bond_order": 0.79, "relaxed_force_constant_N_per_m": 401, "ligand's_intrinsic_charge_e": -0.47}, {"ligand": "SH", "count": 1, "distances_Å": {"Al–S": 2.176}, "bond_order": 1.01, "relaxed_force_constant_N_per_m": 224, "ligand's_intrinsic_charge_e": -0.28}], "angles_degrees": {"O–Al–O": [121], "O–Al–S": [117, 122]}, "centre's_charge_e": {"intrinsic": 1.21, "Bader": 2.45}, "dipole_moment_D": 1.42, "highest_filled_level_eV": -7.49, "orbital_gap_eV": 6.92, "zero_point_energy_kJ_per_mol": 687.8, "entropy_at_298_K_J_per_mol_K": 543, "strongest_harmonic_infrared_bands_[cm⁻¹,km/mol]": [[1073, 129], [1105, 358], [1228, 289], [1243, 120], [3134, 121]], "atoms_Å": "Al 0.000 0.000 0.000; C 2.656 0.030 2.188; C 1.204 0.136 2.633; C 0.958 -0.741 3.851; C 0.843 1.583 2.940; O 0.363 -0.345 1.602; H 2.898 -1.005 1.938; H 2.838 0.650 1.307; H 3.333 0.359 2.979; H -0.090 -0.684 4.149; H 1.577 -0.425 4.692; H 1.192 -1.781 3.618; H 1.008 2.216 2.064; H -0.207 1.655 3.227; H 1.451 1.973 3.758; C -2.921 -1.538 0.662; C -2.015 -1.964 -0.486; C -2.838 -2.287 -1.722; C -1.170 -3.163 -0.077; O -1.159 -0.886 -0.830; H -3.501 -0.659 0.376; H -2.324 -1.294 1.545; H -3.616 -2.336 0.931; H -3.524 -3.114 -1.530; H -2.181 -2.565 -2.548; H -3.420 -1.415 -2.025; H -0.500 -3.445 -0.892; H -1.798 -4.023 0.163; H -0.570 -2.921 0.803; S 1.001 1.602 -1.082; H 0.294 1.357 -2.199"}}, {"species": "tBuOH", "name": "tert-butanol", "formula": "C4H10O", "smiles": "CC(C)(C)O", "spin": "singlet"}], "run_times": ["search over shapes, conformers and spins, with the learned potential OrbMol-v2, 4 runs (3 to 43 atoms): 17 to 480 s each on 4 vCPUs (AMD EPYC).", "PBE0-D3(BJ) relaxations and vibrations, in the DFT code, 2 runs (31 to 43 atoms): 260 to 514 s each on 16 vCPUs (AMD EPYC).", "single points in four functionals, with PBE0's charges and bond orders, in the DFT code, 3 runs (31 to 46 atoms): 135 to 395 s each on 16 vCPUs (AMD EPYC, Intel Xeon).", "PBE0-D3(BJ) relaxations and vibrations, in the DFT code, 2 runs (3 to 15 atoms): 8 to 30 s each on 4 vCPUs (AMD EPYC).", "single points in four functionals, with PBE0's charges and bond orders, in the DFT code, 2 runs (3 to 15 atoms): 10 to 38 s each on 4 vCPUs (AMD EPYC).", "CCSD(T) in a triple-zeta basis, and MP2 in a quadruple-zeta one, in the DFT code, 3 runs (31 to 46 atoms): 53 to 198 s each on one H200.", "CCSD(T) in a triple-zeta basis, and MP2 in a quadruple-zeta one, in the DFT code (3 atoms): 7 s on 4 vCPUs (AMD EPYC).", "CCSD(T) in a triple-zeta basis, and MP2 in a quadruple-zeta one, in the DFT code (15 atoms): 28 s on 16 vCPUs (AMD EPYC).", "search for the saddle point, with the learned potential OrbMol-v2 (46 atoms): 4,347 s on 4 vCPUs (AMD EPYC).", "PBE0-D3(BJ) saddle search and vibrations, in the DFT code (46 atoms): 413 s on 16 vCPUs (AMD EPYC)."]}